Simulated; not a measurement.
{"formula": "K2Ca2US6", "space_group": "C2/m", "property": "effective masses", "method": {"name": "r²SCAN+rVV10 without spin–orbit coupling or phonons, as the bare bands' conductivity masses, averaged over each edge's carriers at 300 K", "program": "The DFT code and BoltzTraP2 26.3.1"}, "notes": ["A carrier's mass is the harmonic mean over directions.", "The distance to the next band is the least at one k-point, among the states within 0.1 eV of the edge.", "A density-of-states mass gives the effective density of states at 300 K, and can lie under the conductivity mass where a band isn't parabolic.", "Values are capped at 50 mₑ. A heavier mass is only rough, and the interpolation's noise can make it far too light.", "In reality an actinide's 5f bands are much changed by spin–orbit coupling and by correlation, which are left out, so the figures for any edge that is made of them are only a rough guide.", "Coordinates of k are in the reciprocal axes of the conventional cell.", "The remaining notes are on the crystal's structure and ground state.", "The gap in r²SCAN+rVV10 is typically 20 to 30% too narrow, by our tests.", "With spin–orbit coupling a gap in r²SCAN+rVV10 is usually too narrow, so it needn't be nearer the real one than the gap without."], "caution": "Some of these results are doubtful; see the notes after them.", "structure": {"cell": {"a": 6.985, "b": 11.907, "c": 7.704, "beta": 108.27}, "sites": [["K", "4g", 0, 0.1748, 0], ["Ca", "4h", 0, 0.3346, 0.5], ["U", "2c", 0, 0, 0.5], ["S", "4i", 0.2331, 0, 0.3012], ["S", "8j", 0.2213, 0.1533, 0.6995]], "relaxed_in": "r²SCAN+rVV10", "starting_structure": "a calculated one from the Alexandria database"}, "values": {"electron_mass_mₑ": "over 50", "electron_masses_by_direction_mₑ": {"at 2° from a": "over 50", "along b": "over 50", "at 2° from the normal to the ab plane": "over 50"}, "electron_density_of_states_mass_mₑ": 33, "effective_density_of_conduction_states_at_300_K_per_cm3": 4.7e+21, "conduction_bottom_at": "zone-boundary point k = (0.5, 0.5, −0.5)", "distance_to_the_next_conduction_band_eV": 0.3, "hole_mass_mₑ": 2.7, "hole_masses_by_direction_mₑ": {"along b": 2.0, "at 10° from the normal to the bc plane": 2.3, "at 10° from c": 5.6}, "hole_density_of_states_mass_mₑ": 3.4, "effective_density_of_valence_states_at_300_K_per_cm3": 1.6e+20, "valence_top_at": "zone-boundary point k = (0, 1, 0)", "distance_to_the_next_valence_band_eV": 0.21}, "ground_state": {"method": "r²SCAN+rVV10", "program": "dft", "energy_above_hull_meV_per_atom": 53, "magnetic_order": "none"}, "notes_on_the_results": {"notes": ["The conduction band comes within 0.02 eV of its bottom at the zone-boundary point k = (0, 1, 0) too.", "Electrons, whose edge lies at the zone-boundary point k = (0.5, 0.5, −0.5): 260 mₑ at 2° from a, 310 along b and 2400 at 2° from the normal to the ab plane, with a harmonic mean of 400. Their band comes within 0.02 eV of that edge at the zone-boundary point k = (0, 1, 0), where the gap counts as direct. Their density-of-states mass, with all bands and valleys, is 32.5 mₑ. At the edge's own wavevector, the next band lies 0.43 eV higher. Among the states within 0.1 eV of the edge, that vertical distance falls to about 0.30 eV.", "With spin–orbit coupling the conduction bottom is at Γ, so the electrons' masses may differ from these.", "The gap of these bands, 1.29 eV, is well under HSE06's with spin–orbit coupling, 2.29, so their edges may be other states than the real ones, or have other shapes."], "on_the_method": {"known_error": "We have no test on bands as narrow as its electrons', whose masses depend strongly on the functional, and whose real carriers often hop as small polarons."}}, "run_times": {"this_property": ["r²SCAN+rVV10 single point with band energies, 5 runs (11 atoms, 32 k-points): from 6 s (bands at 177 k-points) to 30 s (bands at 320 k-points) on 16 vCPUs, summing to 93 s.", "BoltzTraP2, band interpolation and Boltzmann transport (11 atoms, 7 bands, 486 irreducible k-points): 5 s on 4 vCPUs (Intel Xeon).", "Together these used 25 vCPU-minutes."]}}